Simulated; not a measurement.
{"formula": "Sr6N2Te3", "space_group": "I4/mmm", "property": "Seebeck coefficient against doping and temperature", "of": {"carriers": "holes"}, "method": {"name": "Boltzmann equation at a constant relaxation time, on HSE06's bands with spin–orbit coupling, as our own script fitted them to its levels and r²SCAN's", "program": "The DFT code and BoltzTraP2 26.3.1", "known_error": "In our only tests with gaps over 1 eV in r²SCAN, on three oxides and TiCoSb, whose gaps reach 2.2 eV, it fell short of all 14 measured coefficients, typically by a third. Our checks add no k-points between the lines that a note describes, so a value can occasionally be off by several times what they show, above all where many bands cross near an edge, as in a supercell."}, "notes": ["Each mass is that of one parabolic band with as many holes and the same conductivity or Seebeck coefficient.", "The values without an axis are for grains of all orientations side by side.", "While one sign of carrier conducts, the coefficient depends on how the relaxation time changes with energy, and not on its length. The second set of values has scattering in proportion to the density of states, which in doped crystals missed measurements by more, nearly always falling short, and sometimes had the wrong sign.", "Doping only moves the Fermi level in the static crystal's bands, which is crude at 10²¹ per cm³. Phonon drag and polarons are left out, and whether the crystal can be so doped or so heated isn't calculated.", "The remaining notes are on the crystal's structure and ground state.", "Without spin–orbit coupling, a narrow gap in r²SCAN+rVV10 of a compound of Sb, Te, Hg or Tl can be too wide as well as too narrow."], "caution": "Some of these results are doubtful; see the notes after them.", "structure": {"cell": {"a": 5.017, "c": 26.652}, "sites": [["Sr", "4e", 0, 0, 0.3079], ["Sr", "8g", 0, 0.5, 0.0852], ["N", "4e", 0, 0, 0.3957], ["Te", "2a", 0, 0, 0], ["Te", "4e", 0, 0, 0.179]], "relaxed_in": "r²SCAN+rVV10", "starting_structure": "a calculated one from the Alexandria database"}, "values": {"net_doping_per_cm3": [1e+18, 1e+19, 1e+20, 1e+21], "seebeck_coefficient_microvolt_per_K": {"300 K": [577, 382, 208, 74], "600 K": [703, 505, 311, 142], "900 K": [766, 568, 372, 188]}, "seebeck_coefficient_with_scattering_by_density_of_states_microvolt_per_K": {"300 K": [481, 284, 100, 24], "600 K": [601, 403, 212, 69], "900 K": [675, 479, 284, 118]}, "seebeck_coefficient_by_axis_microvolt_per_K": {"a": {"300 K": [569, 374, 202, 77], "600 K": [702, 504, 312, 146], "900 K": [768, 571, 375, 192]}, "c": {"300 K": [696, 495, 277, 54], "600 K": [710, 511, 311, 108], "900 K": [741, 543, 344, 146]}}, "conductivity_over_relaxation_time_1e18_per_ohm_m_s": {"300 K": [0.026, 0.26, 2.4, 16], "600 K": [0.018, 0.18, 1.7, 14], "900 K": [0.014, 0.14, 1.4, 12]}, "conductivity_over_relaxation_time_by_axis_1e18_per_ohm_m_s": {"a": {"300 K": [0.037, 0.37, 3.2, 21], "600 K": [0.024, 0.24, 2.3, 18], "900 K": [0.019, 0.19, 1.8, 16]}, "c": {"300 K": [0.005, 0.052, 0.64, 6.1], "600 K": [0.0052, 0.052, 0.52, 4.2], "900 K": [0.0039, 0.039, 0.38, 3.1]}}, "undoped_seebeck_coefficient_microvolt_per_K": {"900 K": -363}, "undoped_seebeck_coefficient_with_scattering_by_density_of_states_microvolt_per_K": {"900 K": -785}, "undoped_seebeck_coefficient_by_axis_microvolt_per_K": {"a": {"900 K": -380}, "c": {"900 K": -157}}, "undoped_conductivity_over_relaxation_time_1e18_per_ohm_m_s": {"900 K": 0.00048}, "undoped_conductivity_over_relaxation_time_by_axis_1e18_per_ohm_m_s": {"a": {"900 K": 0.00067}, "c": {"900 K": 0.00011}}, "undoped_carriers_of_each_sign_per_cm3": {"900 K": 1.1e+16}, "fermi_level_below_the_valence_band_top_eV": {"300 K": [-0.11, -0.05, 0.02, 0.12], "600 K": [-0.29, -0.17, -0.05, 0.1], "900 K": [-0.5, -0.32, -0.14, 0.06]}, "conductivity_mass_in_electron_masses": {"300 K": [1.1, 1.1, 1.2, 1.8], "600 K": [1.6, 1.6, 1.7, 2.1], "900 K": [2.0, 2.1, 2.1, 2.4]}, "seebeck_mass_in_electron_masses": {"300 K": [1.9, 1.9, 2.2, 2.6], "600 K": [2.5, 2.5, 2.6, 2.8], "900 K": [2.8, 2.8, 2.8, 2.9]}, "highest_power_factor_over_relaxation_time_1e10_W_per_m_K2_s": {"300 K": 13, "600 K": 28, "900 K": 42}, "doping_at_that_power_factor_per_cm3": {"300 K": 3e+20, "600 K": 8e+20, "900 K": 1e+21}, "seebeck_coefficient_at_that_power_factor_microvolt_per_K": {"300 K": 139, "600 K": 159, "900 K": 188}, "gap_of_these_bands_eV": 1.59}, "ground_state": {"method": "r²SCAN+rVV10", "program": "dft", "energy_above_hull_meV_per_atom": 70, "magnetic_order": "none"}, "notes_on_the_results": {"notes": ["The bands are r²SCAN's, corrected by a fit to HSE06's own levels at 36 k-points. Near the edges the fit misses a point that is left out of it by about 3 meV, on average.", "The bands have a gap of 1.59 eV, against a gap of 1.07 eV in r²SCAN with spin–orbit coupling.", "The sums count the calculated bands' states within 1.2 eV of the band edges, with BoltzTraP2's limit on the Fermi function's argument (fd._FD_XMAX) set to 60. For the second set, our script finds the mean squared velocity at each energy in bins of 0.005 meV, on up to eight randomly shifted k-meshes.", "BoltzTraP2 interpolated the bands from 286 k-points that symmetry leaves distinct, and misses further points near the edges by about 1 meV. The crystal's lattice planes lie up to 13.3 Å apart, so each k-point near a band edge was put on a line of 16 across the zone, at right angles to those planes. As a check, the sums were repeated with lines of half as many, and with a Fourier series that is smoother from one line to the next, each time with other random shifts. That changes the given tables of Seebeck coefficients and conductivities by 3% or less, with a coefficient's size taken as at least 86 μV/K and at most 500.", "The undoped values hang on the gap, and the coefficient above all on the assumption that electrons and holes have the same relaxation time. At 900 K they hold only for a perfect crystal, since a real one's defects can outnumber so few carriers. At 300 and 600 K so few carriers cross the gap that they aren't given.", "The highest power factor is sought among the dopings of 10¹⁷ to 10²¹ per cm³ that give the coefficient the carriers' own sign, and leave the Fermi level within 0.5 eV of the gap. At 900 K it is still rising at one of those limits.", "The remaining notes are on the crystal's structure and ground state.", "The crystal lies 70 meV per atom above another structure of this formula, one built by analogy with a form of Ca₆N₂Te₃, in space group R-3c."]}, "run_times": {"this_property": ["r²SCAN single point, 2 runs (11 atoms): 7 s (25 k-points) and 11 s (128 k-points) on 4 vCPUs (AMD EPYC).", "r²SCAN single point with band energies, 2 runs (11 atoms, 25 k-points): 9 s (bands at 10 k-points) and 10 s (bands at 31 k-points) on 4 vCPUs (AMD EPYC).", "r²SCAN+SOC single point with band energies, 4 runs (11 atoms, 25 k-points): from 8 s (bands at 6 k-points) to 35 s (bands at 75 k-points) on 16 vCPUs (AMD EPYC), summing to 69 s.", "Gaussian-process model of a hybrid's correction to the bands, 3 runs: 1 to 2 s each on 4 vCPUs (AMD EPYC), summing to 4 s.", "HSE06+SOC single point with band energies, 3 runs (11 atoms, 25 k-points, light settings): from 56 s to 72 s (both of those: bands at 9 k-points) on 32 vCPUs (AMD EPYC), summing to 3.1 min.", "r²SCAN+SOC single point with band energies, 2 runs (11 atoms, 25 k-points, bands at 108 k-points): 53 to 55 s each on 16 vCPUs (Intel Xeon).", "BoltzTraP2, band interpolation and Boltzmann transport, 3 runs (11 atoms, 10 bands): from 8 s (157 irreducible k-points) to 13 s (286 irreducible k-points) on 4 vCPUs (AMD EPYC), summing to 29 s.", "Together these used 2.5 vCPU-hours."]}}